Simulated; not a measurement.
{"film": "amorphous In–Ga–Zn oxide (In:Ga:Zn = 1:3:6)", "defect": "an oxygen vacancy", "method": "Plane-wave PAW DFT in VASP 6.6.1, with the potentials In_d, Ga_d_GW, Zn, O and H, at 450 eV, in a periodic amorphous cell of about 72 metal atoms, made self-consistent at the one k-point (¼, ¼, ¼). Each run begins with a rough one in PBEsol, which in a charged cell gives a BRMIX warning, as it starts from neutral atoms. Every run is a single point at a structure that r²SCAN relaxed in our DFT code, in a cell that a learned potential had quenched. A defect's structure is a minimum from a search about one site. It needn't be the lowest there, nor its charge the stable one. The cell has one defect for about 100 O, and a uniform background cancels any charge. Its O are matched to the perfect film's by the least movement, which also names any vacant site, and a distance from the defect is from the nearest of that site and its H. r²SCAN and LAK are meta-GGAs, and HSE06 is a screened hybrid. A hyperfine coupling, as ESR or ENDOR sees it, is between the cell's one unpaired electron and a nucleus, with the atoms at rest, scalar relativity and no spin–orbit coupling. It has an isotropic (Fermi contact) part and a dipolar one, and its principal values include both. The core's polarisation is included for O, and left out for the metals. The nuclear g-factors are 5.586 for ¹H, −0.758 for ¹⁷O, 1.231 for ¹¹⁵In, 1.344 for ⁶⁹Ga and 0.350 for ⁶⁷Zn, from PySCF's table. An atom's spin is that within its own sphere, so the atoms' spins add up to less than one, and H's small sphere holds only about 37% of a neutral H atom's. The spread is the share of the atoms over which the spin lies, by the participation ratio of their spins' sizes. The pattern's standard deviation is that in field of all the ESR lines together, resolved splittings included, from the couplings of all the cell's In, Ga and H, taken as those isotopes, over all directions, at a g of 2 and in a much greater field. It isn't one line's width, and where one nucleus gives most of it, ESR may see separate lines. In, Ga and Zn count as bonded to O within 2.65, 2.35 and 2.5 Å, and to H within 2.45, 2.2 and 2.25, and H to O within 1.3.", "film's_making": "The film is modelled by 8 cubic, periodic and stoichiometric cells of 154 atoms, with no surface and no hydrogen of their own. A learned potential cooled each from a melt, at 10 K/ps from 1,900 to 700 K, at no pressure. r²SCAN relaxed the cells to zero pressure, though a cube keeps a shear stress of about 1 GPa, and aged them: it put a vacancy (neutral, and +2) or a proton at each O, or a hydride beside each metal atom, relaxed, undid that and relaxed again, and kept any form that was over 0.04 eV lower with no O–O or metal–metal bond. A wider search can still find lower ones. A sputtered or ALD film isn't made so, and its structure may differ.", "known_errors": "Such a form is almost never the stable one, and many sites have none. Of about 2,100, 99% lay over the mean of the two neighbouring charges in HSE06, and a neutral H atom by 1.7 to 3.2 eV. In eight small radicals in r²SCAN, each element's largest principal values were on average within 3% of those of PySCF with all electrons. In another, whose spin lies in a p orbital of O, r²SCAN's isotropic part there was 50% too large, and HSE06's 4%. At a Zn with spin in its d shell, the core's term that is left out can exceed the isotropic coupling. In six defects' cells in r²SCAN, four k-points moved the largest isotropic coupling by at most 3%, though in three the gap closed, so a larger cell, which wasn't tried, might not hold the electron so. LAK's and HSE06's values are at r²SCAN's structure, and would differ at their own. No second code has repeated a film.", "lab_check": "Against the largest principal values at ten nuclei, of interstitial Zn in ZnSe, H in CaF₂, muonium in MgO and the radicals ZnH, GaO and InO, HSE06's median miss was 5%, with eight within 30%, which passes our bars of 15% and three quarters. r²SCAN's was 5%, and LAK's 6%. But the only Ga and In among them, in GaO and InO, were 46 and 68% too small in HSE06, 30 and 44% in r²SCAN, and 10 and 12% in LAK. We found no measured coupling of a vacancy, or in a film.", "series": "Hyperfine couplings: oxygen vacancies in amorphous In–Ga–Zn oxide (In:Ga:Zn = 1:3:6)", "cell": {"name": "cell 3, site 132", "atoms_with_no_defect": "In7 Ga21 Zn42 O84", "side_Å": 12.53, "film's_density_g/cm³": 5.44}, "charge": "+1", "metals_about_the_vacant_site_in_the_perfect_film": "Ga2Zn", "atoms_within_4_Å_of_the_defect_or_described_below,_by_their_numbers_in_this_cell,_xyz_in_Å": "the vacant site: 0.00 0.00 0.00; Ga 10: 0.96 1.13 -0.20; Ga 27: -0.85 -0.87 0.98; O 101: 1.73 0.15 -1.55; O 94: 0.85 1.14 1.91; O 77: -2.47 -0.03 0.95; O 97: -0.16 2.46 -1.03; O 106: -0.79 -2.61 0.36; O 108: 2.10 -1.94 0.56; O 78: -0.24 -1.13 2.78; Zn 36: 0.81 -2.83 -0.77; Zn 59: 1.80 -0.94 2.28; O 92: 2.40 2.33 0.18; Zn 33: -2.04 2.37 -1.54; Zn 29: 3.18 -1.13 -1.18; O 122: -2.94 -1.33 -1.57; O 116: 0.83 -2.36 -2.69; In 6: 1.24 -0.34 -3.49; Zn 69: -0.11 0.62 3.69; In 5: 1.11 3.29 1.78; O 128: -0.83 -0.33 -3.90", "about_this_form": ["A wider search in r²SCAN has since found a lower form at this site and charge."], "electrons": "one more than O²⁻, OH⁻, H⁻ and H₂ need", "spin's_spread": {"r²SCAN": 0.056, "LAK": 0.056, "HSE06": 0.049}, "atom_with_the_most_spin_in_its_sphere": {"r²SCAN": "Ga 27", "LAK": "Ga 27", "HSE06": "Ga 27"}, "nuclei,_which_are_any_H_and_the_atoms_with_the_most_spin_or_contact_density": [{"nucleus": "⁶⁹Ga of atom 27", "neighbours": "O at 1.83, 1.84 and 1.92 Å; nearest metal Ga at 2.95 Å", "from_the_defect_Å": 1.56, "in_the_perfect_film": "O at 1.80, 1.81, 1.85 and 1.87 Å; nearest metal Ga at 3.01 Å", "moved_from_there_Å": 1.23, "spin_in_s,_p_and_d": {"r²SCAN": "0.077 0.084 0.010", "LAK": "0.078 0.084 0.010", "HSE06": "0.081 0.089 0.012"}, "isotropic_coupling_MHz": {"r²SCAN": 1475, "LAK": 1517, "HSE06": 1537}, "principal_values_MHz": {"r²SCAN": [1418, 1420, 1587], "LAK": [1455, 1457, 1638], "HSE06": [1477, 1478, 1655]}}, {"nucleus": "¹⁷O of atom 94", "neighbours_(and_how_many_O_each_metal_has)": "Zn at 2.09 Å (4 O), Ga at 2.12 Å (4 O), In at 2.16 Å (5 O), Zn at 2.32 Å (5 O)", "from_the_defect_Å": 2.39, "in_the_perfect_film": "Zn at 1.97 Å (4 O), Zn at 2.08 Å (4 O), In at 2.11 Å (5 O)", "moved_from_there_Å": 0.71, "spin_in_s,_p_and_d": {"r²SCAN": "0.011 0.080 0.000", "LAK": "0.011 0.084 0.000", "HSE06": "0.012 0.080 0.000"}, "isotropic_coupling_MHz": {"r²SCAN": -101, "LAK": -103, "HSE06": -107}, "principal_values_MHz": {"r²SCAN": [-85, -86, -132], "LAK": [-88, -89, -133], "HSE06": [-90, -91, -139]}}, {"nucleus": "⁶⁹Ga of atom 10", "neighbours": "O at 1.83, 1.92, 1.92 and 2.12 Å; nearest metal In at 2.94 Å", "from_the_defect_Å": 1.5, "in_the_perfect_film": "O at 1.80, 1.80, 1.86 and 1.87 Å; nearest metal Ga at 2.96 Å", "moved_from_there_Å": 0.58, "spin_in_s,_p_and_d": {"r²SCAN": "0.033 0.033 0.011", "LAK": "0.032 0.031 0.011", "HSE06": "0.035 0.036 0.012"}, "isotropic_coupling_MHz": {"r²SCAN": 639, "LAK": 626, "HSE06": 663}, "principal_values_MHz": {"r²SCAN": [611, 614, 693], "LAK": [596, 597, 686], "HSE06": [633, 635, 720]}}, {"nucleus": "¹⁷O of atom 101", "neighbours_(and_how_many_O_each_metal_has)": "Ga at 1.83 Å (4 O), Zn at 1.96 Å (5 O), In at 2.07 Å (6 O)", "from_the_defect_Å": 2.33, "in_the_perfect_film": "Ga at 1.80 Å (4 O), Zn at 1.98 Å (5 O), In at 2.02 Å (6 O)", "moved_from_there_Å": 0.6, "spin_in_s,_p_and_d": {"r²SCAN": "0.006 0.051 0.000", "LAK": "0.006 0.056 0.000", "HSE06": "0.006 0.049 0.000"}, "isotropic_coupling_MHz": {"r²SCAN": -48.8, "LAK": -50.1, "HSE06": -48.8}, "principal_values_MHz": {"r²SCAN": [-38.5, -38.8, -69.2], "LAK": [-39.5, -40.0, -70.7], "HSE06": [-38.7, -38.9, -68.8]}}, {"nucleus": "¹¹⁵In of atom 5", "neighbours": "O at 2.09, 2.11, 2.13, 2.16 and 2.27 Å; nearest metal Ga at 2.94 Å", "from_the_defect_Å": 3.9, "in_the_perfect_film": "O at 2.11, 2.11, 2.12, 2.20 and 2.24 Å; nearest metal Zn at 3.13 Å", "moved_from_there_Å": 0.12, "spin_in_s,_p_and_d": {"r²SCAN": "0.005 0.002 0.001", "LAK": "0.004 0.001 0.001", "HSE06": "0.005 0.002 0.001"}, "isotropic_coupling_MHz": {"r²SCAN": 147, "LAK": 115, "HSE06": 132}, "principal_values_MHz": {"r²SCAN": [144, 144, 152], "LAK": [112, 113, 121], "HSE06": [129, 129, 137]}}, {"nucleus": "¹¹⁵In of atom 6", "neighbours": "O at 2.07, 2.11, 2.20, 2.21, 2.26 and 2.32 Å; nearest metal Ga at 2.94 Å", "from_the_defect_Å": 3.72, "in_the_perfect_film": "O at 2.02, 2.11, 2.11, 2.25, 2.27 and 2.37 Å; nearest metal Ga at 2.93 Å", "moved_from_there_Å": 0.15, "spin_in_s,_p_and_d": {"r²SCAN": "0.002 0.001 0.000", "LAK": "0.002 0.001 0.000", "HSE06": "0.002 0.001 0.000"}, "isotropic_coupling_MHz": {"r²SCAN": 62.4, "LAK": 44.9, "HSE06": 57.1}, "principal_values_MHz": {"r²SCAN": [60.6, 61.0, 65.4], "LAK": [43.2, 43.6, 47.9], "HSE06": [55.4, 55.7, 60.3]}}], "ESR_pattern's_standard_deviation_mT": {"whole": {"r²SCAN": 66.6, "LAK": 67.0, "HSE06": 68.7}, "without_the_nucleus_that_adds_most": {"r²SCAN": 30.8, "LAK": 28.4, "HSE06": 30.6}}, "run_times": ["r²SCAN single point with spin, and hyperfine couplings, in VASP (153 atoms): 1,948 s on 16 vCPUs (Intel Xeon).", "LAK single point with spin, and hyperfine couplings, in VASP (153 atoms): 2,301 s on 16 vCPUs (AMD EPYC).", "HSE06 single point with spin, and hyperfine couplings, in VASP (153 atoms): 4,379 s on 32 vCPUs (AMD EPYC)."]}